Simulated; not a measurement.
{"formula": "Au5Ga4", "space_group": "I4/m", "property": "electric field gradients and quadrupole couplings", "method": {"name": "r²SCAN", "program": "dft", "known_error": "These runs use's own PAW data, which differ from the ground state's."}, "notes": ["The gradients are for atoms at rest. Vzz is the tensor's principal value of largest size. A coupling is the size of eQVzz/h, for the isotope's tabulated quadrupole moment Q (Stone, IAEA, INDC(NDS)-0833, 2021). A site's number counts its element's sites in the structure's order.", "Spin–orbit coupling is left out, which can move the gradients at and beside Au. In our tests it moved some heavy elements' by next to nothing, and Bi's in Bi₂Se₃ by over half."], "caution": "Some of these results are doubtful; see the notes after them.", "values": {"sites": {"Au1": {"Vzz_1e21_V_per_m2": -0.71, "asymmetry": 0.0, "Vzz_axis": "along c", "isotope": "197Au", "quadrupole_coupling_size_MHz": 9.36, "highest_NQR_line_MHz": 4.68}, "Au2": {"Vzz_1e21_V_per_m2": -14.6, "asymmetry": 0.0, "Vzz_axis": "at right angles to c", "isotope": "197Au", "quadrupole_coupling_size_MHz": 193, "highest_NQR_line_MHz": 96.4}, "Ga": {"Vzz_1e21_V_per_m2": -12.0, "asymmetry": 0.76, "isotope": "69Ga", "quadrupole_coupling_size_MHz": 49.5, "highest_NQR_line_MHz": 27.0}}}, "structure": {"cell": {"a": 9.744, "c": 3.884}, "sites": [["Au", "2a", 0, 0, 0], ["Au", "8h", 0.289, 0.4332, 0], ["Ga", "8h", 0.0943, 0.2738, 0]], "relaxed_in": "r²SCAN", "starting_structure": "a calculated one from the Alexandria database"}, "ground_state": {"method": "r²SCAN", "program": "dft", "energy_above_hull_meV_per_atom": 115, "magnetic_order": "none"}, "notes_on_the_results": {"notes": ["By Löwdin's projections in the DFT code, Au1's d orbitals hold 9.67 electrons, and dxy + dx²−y² − (dxz + dyz)/2 − dz² is −0.05, with z along the axis of Vzz; Au2's d orbitals hold 9.61 electrons, and dxy + dx²−y² − (dxz + dyz)/2 − dz² is 0.00, with z along the axis of Vzz. These counts move charge from anions to cations, so they compare only between sites with like neighbours, and to about 0.03 electron. A positive imbalance makes Vzz more positive, but uneven p orbitals, which aren't counted, often outweigh it.", "The gradient at Au1 and Au2 is less sure than the known error says. Those of linear gold(I) were 11 to 38% too small, and those of square-planar gold(III) up to 1.9 mm/s off, most of all where the measured one is near zero.", "At Ga, a coarser mesh of k-points may change the gradient by up to a quarter, or by 0.04 × 10²¹ V/m² where it is small."]}, "run_times": {"this_property": ["r²SCAN single point with electric field gradients (9 atoms, 2,187 k-points): 89 s on 4 vCPUs (Intel Xeon).", "r²SCAN single point with electric field gradients on a coarser k-mesh as a check (9 atoms, 1,029 k-points): 75 s on 4 vCPUs (Intel Xeon).", "r²SCAN single point (9 atoms, 648 k-points): 55 s on 4 vCPUs (Intel Xeon).", "Together these used 15 vCPU-minutes."]}}